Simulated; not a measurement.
{"formula": "K2ReH9", "space_group": "P-62m", "property": "electronic permittivity and Born charges", "method": {"name": "HSE06 perturbation theory, with the ions held, on the structure from r²SCAN", "program": "dft", "known_error": "In our tests of HSE06 on 19 crystals without moments, the electronic permittivity was typically 2% from the measured one, and at worst 35% too low."}, "notes": ["The indices and the reflectance, at normal incidence, hold well below the gap and above the vibrations, and the polarisability is by Clausius and Mossotti's relation. A single permittivity is a mean over directions, and the single index and the reflectance follow from the mean electronic permittivity. The principal indices are listed lowest first, and the birefringence is their spread.", "Tensors have x along a and y in the plane of a and b, and a Born tensor is that of the atom at its site's listed position, with a row for each direction of the field. An element's sites are numbered in the structure's order.", "The structure's stability wasn't tested in HSE06.", "The values leave out spin–orbit coupling.", "The remaining notes are on the crystal's structure and ground state.", "The gap in r²SCAN is typically 20 to 30% too narrow, by our tests.", "With spin–orbit coupling a gap in r²SCAN is usually too narrow, so it needn't be nearer the real one than the gap without."], "structure": {"cell": {"a": 9.508, "c": 5.516}, "sites": [["K", "3f", 0.408, 0, 0], ["K", "3g", 0.7372, 0, 0.5], ["Re", "1a", 0, 0, 0], ["Re", "2d", "1/3", "2/3", 0.5], ["H", "3f", 0.8241, 0, 0], ["H", "6i", 0.1271, 0, 0.2155], ["H", "6k", 0.1435, 0.51, 0.5], ["H", "12l", 0.2228, 0.6909, 0.2786]], "relaxed_in": "r²SCAN", "starting_structure": "a measured one from the Crystallography Open Database"}, "values": {"electronic_permittivity": 2.67, "refractive_index": 1.63, "principal_refractive_indices": [1.632, 1.636, 1.636], "birefringence": 0.003, "reflectance_below_the_gap": 0.058, "electronic_polarisability_Å3_per_formula_unit": 12.3, "electronic_permittivity_tensor": [[2.68, 0, 0], [0, 2.68, 0], [0, 0, 2.66]], "born_charges_e": [{"site": "K1", "mean": 1.21, "tensor": [[1.07, 0, 0], [0, 1.29, 0], [0, 0, 1.28]]}, {"site": "K2", "mean": 1.1, "tensor": [[1.24, 0, 0], [0, 1.06, 0], [0, 0, 1.0]]}, {"site": "Re1", "mean": -1.27, "tensor": [[-1.33, 0, 0], [0, -1.33, 0], [0, 0, -1.13]]}, {"site": "Re2", "mean": -1.3, "tensor": [[-1.45, -0.04, 0], [0.04, -1.45, 0], [0, 0, -1.0]]}, {"site": "H1", "mean": -0.04, "tensor": [[-0.52, 0, 0], [0, 0.21, 0], [0, 0, 0.19]]}, {"site": "H2", "mean": -0.15, "tensor": [[-0.29, 0, -0.4], [0, 0.13, 0], [-0.43, 0, -0.3]]}, {"site": "H3", "mean": -0.03, "tensor": [[-0.06, -0.35, 0], [-0.31, -0.22, 0], [0, 0, 0.19]]}, {"site": "H4", "mean": -0.16, "tensor": [[-0.3, 0.08, -0.41], [0.07, 0.13, 0.08], [-0.43, 0.07, -0.3]]}]}, "ground_state": {"method": "r²SCAN", "program": "dft", "energy_above_hull_meV_per_atom": 0, "magnetic_order": "none"}, "run_times": {"this_property": ["HSE06 single point (36 atoms, 12 k-points): 18 s on 16 vCPUs (AMD EPYC).", "HSE06 DFPT permittivity and Born charges with their ground state (36 atoms, 12 k-points, further k-points of its own for the field's response): 38 s on 32 vCPUs (AMD EPYC).", "Together these used 25 vCPU-minutes."]}}